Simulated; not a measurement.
{"formula": "AmOS", "space_group": "Cmce", "property": "refractive index and optical absorption", "method": {"name": "r²SCAN by independent particles, moved to HSE06's gap, without excitons, local fields, phonons or spin–orbit coupling", "program": "dft", "known_error": "In our test on PbTe, whose gap spin–orbit coupling nearly closes, this method falsely made it a solar cell of 28% efficiency."}, "notes": ["Spin–orbit coupling, which is left out, splits a partly filled f shell, and may change the gap and this spectrum markedly.", "The onsets share the error of HSE06's gap. We have no test on such magnets, and in our tests on four magnetic dioxides of actinides HSE06 missed the measured gap by 0.3 eV on average.", "Coordinates of k are in the reciprocal axes of the conventional cell.", "The remaining notes are on the crystal's structure and ground state.", "Nearly all the compounds of Am from which the hull is built are copies of like elements' compounds, so a missing competing phase is likelier than usual.", "A partly filled 5f shell has several states in r²SCAN, and a calculation can end in one that is up to 0.1 eV per atom above the lowest, with another gap and another ranking of the magnetic orders. In our tests against measurement, r²SCAN bound trivalent americium too weakly, by about 0.8 eV for each Am atom, and tetravalent by 0.4. So it can make americium divalent where it really isn't.", "The ground state's moments on americium are the spins alone, without the orbital moments that spin–orbit coupling brings. In trivalent americium, the usual kind, the orbital moment cancels the spin, so americium may really have no moment.", "r²SCAN puts the filled 5f levels of americium too high and the empty ones too low, so the real gap may be much wider than r²SCAN's.", "The ground state's two gaps alone don't show whether spin–orbit coupling has inverted the bands.", "With spin–orbit coupling a gap in r²SCAN is usually too narrow, unless the bands are inverted, so it needn't be nearer the real one than the gap without.", "r²SCAN can choose the wrong magnetic order, or give one to a crystal that really has none."], "caution": "Some of these results are doubtful; see the notes after them.", "values": {"refractive_index_at_long_wavelengths": 2.61, "electronic_permittivity": 6.84, "refractive_index_at_589_nm": 3.56, "refractive_index_at_589_nm_by_polarisation": {"along a": 3.68, "along b": 3.32, "along c": 3.67}, "birefringence_at_long_wavelengths": 0.146, "birefringence_at_589_nm": 0.357, "abbe_number": null, "onset_of_direct_absorption_at_1_per_μm_eV": 2.12, "onset_above_band_gap_eV": 0.11, "onset_of_direct_absorption_at_10_per_μm_eV": 2.19, "direct_absorption_at_589_nm_per_μm": 0, "efficiency_of_an_ideal_solar_cell_0.5_μm_thick_by_direct_absorption_percent": 19.0}, "structure": {"cell": {"a": 12.866, "b": 5.753, "c": 5.754}, "sites": [["Am", "8d", 0.159, 0, 0], ["O", "8e", 0.25, 0.2491, 0.25], ["S", "8f", 0, 0.1287, 0.6288]], "relaxed_in": "r²SCAN", "starting_structure": "a guess, made by putting other elements into another crystal's structure, with its cell estimated from like compounds, by learned potentials and a fit to DFT's volumes"}, "ground_state": {"method": "r²SCAN", "program": "dft", "energy_above_hull_meV_per_atom": 6, "magnetic_order": "antiferromagnetic"}, "notes_on_the_results": {"notes": ["Spin–orbit coupling takes much of r²SCAN's gap, so this spectrum, which lacks it, may be far from the real one.", "Every transition is moved up by 1.52 eV, which makes the least direct gap 2.12 eV, as in HSE06. The band gap in HSE06 is 2.01 eV, and without phonons nothing is absorbed between the two.", "The transition across r²SCAN's least direct gap, at a point near k = (0.04, 0.43, 0.02), is forbidden or nearly so: its Kane energy 2|p|²/m is under 0.01 eV. No transition at that point up to 3.0 eV higher has a mean Kane energy of 1 eV. But absorption is strong just above that gap, so the transition across the least direct gap doesn't describe the edge.", "Up to 9 eV, the mean ε₂, smoothed by 0.1 eV, has peaks of 8.5 at 2.4 eV, 4.4 at 4.0 eV and 9.0 at 6.7 eV.", "The mean index doesn't rise from 656 nm to 486, where it is 3.02 and 2.18, so it has no Abbe number.", "Sunlight (AM1.5G) offers 14.3 mA/cm² above the band gap of 2.01 eV, of which a film 500 nm thick on a mirror, with no reflection at its front, absorbs 12.1 by direct transitions. With only the radiative loss of a perfect absorber with that gap, a film's efficiency would be 19.0%. That is as uncertain as the absorption near the edge.", "The shift exceeds the gap that it corrects, so the strength of the absorption near the edge is uncertain. Where that absorption is strong, the index is uncertain too, even at long wavelengths. In a magnet one shift for all transitions is crude, and those within an ion's own shell, which colour many such crystals, are missing. Local fields, which are strong in a molecule or a molecular ion, would lower the index most along its bonds, and can halve the birefringence. With Am, spin–orbit coupling could lower the edge by anything from almost nothing to about 1.2 eV, and no value from this spectrum is corrected for that. If p, d or f levels of Am form a band edge, spin–orbit coupling mixes them, which can brighten a weak or forbidden transition, though not one that parity forbids. r²SCAN misplaces the f levels of Am, so the transitions from or to them are unreliable."]}, "run_times": {"this_property": ["HSE06 single point with band energies, 2 runs (12 atoms, 36 k-points, bands at 7 k-points, spin-polarised): 5.0 to 7.3 min each on 16 vCPUs (Intel Xeon).", "PBEsol+U single point, 2 runs (12 atoms, 3×3×3 k-mesh, spin-polarised): 22 to 29 s each on 4 vCPUs (Intel Xeon).", "PBEsol+U search for the lowest filling of the orbitals (12 atoms, 3×3×3 k-mesh, spin-polarised, light settings): 85 s on 4 vCPUs (Intel Xeon).", "r²SCAN single point with independent-particle optics, 2 runs (12 atoms, 200 k-points, spin-polarised): 67 s (1 k-point for the optics, 65 empty bands) and 8.9 min (91 empty bands, k·p interpolation between the k-points) on 16 vCPUs (Intel Xeon).", "Together these used 6.1 vCPU-hours."]}}